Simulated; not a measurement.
{"material": "Hf0.5Zr0.5O2 with La on 12.5% of the cation sites, Ge on 6.25% of the cation sites and compensating vacancies on 3.12% of the O sites, stress-free", "series": ["Hf0.5Zr0.5O2 with 4 X on cation sites, 2 Ge on cation sites and 2 anion vacancies, in a cell of 32 formula units, stress-free: the element X changes", "Hf0.5Zr0.5O2 with 4 La on cation sites, 2 X on cation sites and 2 anion vacancies, in a cell of 32 formula units, stress-free: the element X changes", "Hf0.5Zr0.5O2 with 2n La on cation sites, n Ge on cation sites and n anion vacancies, in a cell of 32 formula units, stress-free: the number n changes", "Fluorite oxides with 4 La on cation sites, 2 Ge on cation sites and 2 anion vacancies, in a cell of 32 formula units, stress-free: the host changes"], "method": "Plane-wave PAW DFT in our DFT code, with static nuclei, in a neutral periodic cell of 32 formula units, Hf13Zr13La4Ge2O62. Structures were searched with the learned potential PET-MAD, which also proposed the steps, and relaxed on r²SCAN+rVV10's forces at the k-point (¼, ¼, ¼). Values in r²SCAN, PBEsol and LDA are each relaxed again in that functional, on its own lattice, and HSE06's are single points on the r²SCAN+rVV10 structures. Energies, gaps and charges are taken on four k-points that include Γ, after a search for lower electronic states, which also tries spin in the main method, and in the others if the gap is narrow. A gap is between the last filled and the first empty level there, a defect's included. The smooth cutoff is centred at 570 eV, or 510 eV in HSE06. The cell's edges are free and its angles held. The polar phase's long axis is a, its polar and spacer layers alternate along b, and its polar axis is c. Space groups are those of the pure oxides. The starting state was tested for a plateau by relaxing its atoms further, towards 0.001 eV/Å, and then its cell if they moved, and any fall of over 0.5 meV per formula unit was kept. The reversed states and any minimum on a route weren't tested so. The cations are in one fixed quasi-random arrangement. Coordinations are Hoppe's effective ones, with their weighted bond lengths. The dopants' and vacancies' sites aren't searched again in the reversed state, so it can differ in energy. Uniform reversal is a climbing elastic band on which the rows of anions along c are held in step, as is the ions' net shift along a and b. The atoms are otherwise free. A barrier is its top over the starting state. That top wasn't tested for a second unstable direction, so a lower way may lie beside it. The polarisation is half the charge that a reversal moves along c, by Berry phases. Those phases, and the images' and the reversed state's energies, are at (¼, ¼, ¼). The steepest slope is the field along c at which the band's own path would run downhill throughout. Nothing is relaxed in a field, so it only estimates the intrinsic coercive field. Real films switch by nuclei and moving walls, at lower fields. The free path holds no atoms, and its barrier depends on the cell's size. It was searched with PET-MAD, on which its way between the saddles rests. The other methods have only the saddle that is highest in the main one.", "known_errors": ["The checks against measurements give mean differences, for r²SCAN+rVV10 unless another method is named. Our marks were set beforehand. A value's is in brackets, and changes between compositions or stresses have to be within 50% of their size, with 80% going the right way.", "The polarisation by the tetragonal route, against spontaneous ones inferred from Y-doped HfO2 films: 12% off on 3 values (mark 20%). This met our marks.", "That polarisation, against √3 times the remanent one of (111) HfO2 films with Ce, Y or Zr: 2.1 times as large on 5 values (mark 20%); the changes are 46% off; 2 of 2 go the right way. This missed our marks. A remanent value counts only the part of a film that is polar and switches.", "The steepest slope of a uniform reversal's energy against its polarisation, on the route where it's least, against the coercive fields along c of (111) HfO2 films with Ce, Y or Zr: 7.7 times as large on 5 values (mark 50%). This missed our marks. Films switch by nuclei and moving walls.", "Barriers have no measured values. Other dopants weren't checked, nor the effects of vacancies or strain.", "VASP's r²SCAN+rVV10 differs by 4% on 22 barriers (of 74 meV per formula unit on average).", "In undoped crystals, on 24 barriers (of 106 meV per formula unit on average), the differences from the RPA are 5% for r²SCAN+rVV10, 7% for r²SCAN, 5% for PBEsol, 9% for LDA and 12% for HSE06.", "The free path is searched twice, the second time harder, and the lower sound one is kept. ", "Our DFT code warns that the Berry phases' mesh is coarse, but 2×2×4 k-points changed 15 polarisations by 0.3% at most.", "Another quasi-random arrangement of the dopants changed 48 uniform barriers by 11% on average, and 37 meV per formula unit at most."], "starting_state": {"r²SCAN+rVV10": {"a_b_c_A": [5.276, 5.132, 5.152], "volume_per_cation_site_A3": 34.87, "by_element": {"La": {"coordination": 6.9, "bond_A": 2.415, "bader_charge_e": 2.16}, "Hf": {"coordination": 6.5, "bond_A": 2.127, "bader_charge_e": 2.72}, "Zr": {"coordination": 6.2, "bond_A": 2.131, "bader_charge_e": 2.67}, "Ge": {"coordination": 4.4, "bond_A": 1.82, "bader_charge_e": 2.48}, "O": {"coordination": 3.0, "bond_A": 2.104, "bader_charge_e": -1.35}}, "mean_anion_shifts_from_fluorite_A": {"tetragonal_along_a": 0.313, "polar_along_c": 0.227, "antipolar_along_c": 0.247}}, "gap_eV": {"r²SCAN+rVV10": 4.19, "HSE06": 5.33}}, "uniform_reversal": {"by the tetragonal structure": {"motion": "The threefold oxygens go back through their fluorite sites, and the same layers end polar.", "no_band_to_a_reversed_state": "In r²SCAN+rVV10 the reversed state relaxed to a structure nearer to the tetragonal phase. It ended 0.40 Å rms from the pure tetragonal phase, with 7 atoms over 0.7 Å from its sites, and 29% of the way to the polar phase."}, "with the layers changing roles": {"motion": "The spacer layers turn polar as the polar ones turn into spacers. Halfway is the Pbcn structure, or the tetragonal one where the antipolar shift vanishes.", "no_band_to_a_reversed_state": "In r²SCAN+rVV10 the reversed state distorted past our own limits for counting it as that phase, or changed its variant. It ended 0.38 Å rms from the pure polar phase, with 8 atoms over 0.7 Å from its sites, and 49% of the way to the tetragonal phase."}, "across the cation planes": {"motion": "The threefold oxygens go on through a plane of cations, by the Pbcm structure. That moves charge the opposite way to the other two routes.", "barrier_meV_per_formula_unit": {"r²SCAN+rVV10": 186.2, "r²SCAN": 197.2, "PBEsol": 180.3, "LDA": 178.8, "HSE06": 209.8}, "polarisation_uC_per_cm2": {"r²SCAN+rVV10": 75.5, "r²SCAN": 76.2, "PBEsol": 75.7, "LDA": 76.5}, "steepest_slope_as_a_field_there_and_back_MV_per_cm": {"PBEsol": [22.8, 33.1]}, "reversed_state's_energy_meV_per_formula_unit": {"r²SCAN+rVV10": 31.0, "r²SCAN": 31.8, "PBEsol": 28.4, "LDA": 27.4}, "no_field": "In r²SCAN+rVV10, r²SCAN and LDA the band takes another way, or is too irregular for one.", "r²SCAN+rVV10": {"anions'_mean_travel_against_the_cations_A": 0.849, "effective_charge_of_an_anion_over_that_travel_e": -2.0, "images": {"charge_switched_uC_per_cm2": [0.0, 7.6, 16.5, 26.8, 38.9, 52.6, 67.3, 83.0, 95.8, 109.1, 120.1, 128.3, 134.7, 139.9, 148.4, 149.3, 151.0], "energy_meV_per_formula_unit": [0.0, 11.8, 46.4, 97.8, 154.7, 173.2, 182.3, 186.2, 184.1, 173.9, 152.4, 125.2, 110.8, 87.9, 57.9, 47.2, 31.0], "largest_force_left_eV_per_A": 0.08}}, "top": {"r²SCAN+rVV10": {"a_b_c_A": [5.323, 5.077, 5.069], "volume_per_cation_site_A3": 34.25, "by_element": {"La": {"coordination": 6.9, "bond_A": 2.409, "bader_charge_e": 2.14}, "Hf": {"coordination": 6.0, "bond_A": 2.111, "bader_charge_e": 2.7}, "Zr": {"coordination": 6.3, "bond_A": 2.144, "bader_charge_e": 2.67}, "Ge": {"coordination": 4.7, "bond_A": 1.839, "bader_charge_e": 2.5}, "O": {"coordination": 2.9, "bond_A": 2.105, "bader_charge_e": -1.34}}, "mean_anion_shifts_from_fluorite_A": {"tetragonal_along_a": 0.368, "polar_along_c": 0.68, "antipolar_along_c": 0.685}}, "gap_eV": {"r²SCAN+rVV10": 3.45, "HSE06": 4.49}}}}, "lowest_free_path_found": {"search": "PET-MAD relaxed 2 paths, towards 1 reversed state. The one that was kept, by its r²SCAN+rVV10 top, began as the route across the cation planes, taken by single rows of oxygen. It has 11 high summits in PET-MAD, of which r²SCAN+rVV10 refined 1.", "barrier_meV_per_formula_unit": {"r²SCAN+rVV10": 93.8, "r²SCAN": 97.5, "PBEsol": 89.3, "LDA": 89.2, "HSE06": 103.0}, "r²SCAN+rVV10": {"barrier_eV_per_cell": 3.0, "barrier_over_the_lowest_uniform_one": 0.5, "rows_of_oxygen_at_the_top": {"under a fifth of the way": 1, "on their way": 3, "over four fifths of the way": 4}}, "top": {"r²SCAN+rVV10": {"a_b_c_A": [5.281, 5.067, 5.174], "volume_per_cation_site_A3": 34.61, "by_element": {"La": {"coordination": 7.0, "bond_A": 2.433, "bader_charge_e": 2.15}, "Hf": {"coordination": 6.2, "bond_A": 2.118, "bader_charge_e": 2.7}, "Zr": {"coordination": 6.4, "bond_A": 2.14, "bader_charge_e": 2.68}, "Ge": {"coordination": 4.7, "bond_A": 1.851, "bader_charge_e": 2.47}, "O": {"coordination": 3.0, "bond_A": 2.112, "bader_charge_e": -1.35}}, "mean_anion_shifts_from_fluorite_A": {"tetragonal_along_a": 0.305, "polar_along_c": 0.86, "antipolar_along_c": 0.842}}, "gap_eV": {"r²SCAN+rVV10": 3.95, "HSE06": 5.07}}}, "changes": {"from": "Hf0.5Zr0.5O2, stress-free", "the barrier to uniform reversal across the cation planes, in meV per formula unit": {"r²SCAN+rVV10": 38.0, "r²SCAN": 35.4, "PBEsol": 27.9, "LDA": 30.5, "HSE06": 28.3, "methods_agree_on_the_sign": "yes"}, "the barrier on the lowest free path found, in meV per formula unit": {"methods_agree_on_the_sign": "yes"}, "the polarisation that reverses across the cation planes, in μC/cm²": {"r²SCAN+rVV10": 8.2, "r²SCAN": 7.7, "PBEsol": 8.7, "LDA": 9.8, "methods_agree_on_the_sign": "yes"}}, "r²SCAN+rVV10_structure_at_the_top_across_the_cation_planes": {"cell_A": [[10.646, 0.0, 0.0], [0.0, 10.154, 0.0], [0.0, 0.0, 10.138]], "fractional_positions": {"La": "0.0043 0.0085 0.9921; 0.5009 0.4903 0.4696; 0.4950 0.7551 0.7130; 0.7235 0.4921 0.2278", "Hf": "0.0166 0.0112 0.4585; 0.9836 0.2360 0.7298; 0.0196 0.5204 0.4755; 0.9807 0.7392 0.2124; 0.2591 0.2339 0.5020; 0.2611 0.7420 0.4775; 0.4842 0.2452 0.7255; 0.5046 0.5167 0.9588; 0.4782 0.7427 0.2087; 0.7378 0.0317 0.7269; 0.7645 0.2609 0.9765; 0.7789 0.2276 0.4388; 0.7644 0.7271 0.9851", "Zr": "0.0189 0.2773 0.2280; 0.0140 0.5161 0.9541; 0.9758 0.7505 0.7113; 0.2382 0.0156 0.2179; 0.2277 0.0094 0.7405; 0.2681 0.2482 0.9544; 0.2277 0.5085 0.7232; 0.2675 0.7523 0.9608; 0.5261 0.0120 0.9685; 0.5028 0.0264 0.4713; 0.7176 0.9853 0.2315; 0.7393 0.5153 0.7153; 0.7632 0.7416 0.4589", "Ge": "0.2322 0.5708 0.2175; 0.5010 0.2033 0.2169", "O": "0.1441 0.1631 0.1035; 0.1318 0.1508 0.3466; 0.1133 0.1369 0.5969; 0.1217 0.1604 0.8436; 0.1504 0.4177 0.2354; 0.1889 0.4150 0.5127; 0.0440 0.4214 0.7348; 0.1875 0.4227 0.9439; 0.1253 0.6438 0.1006; 0.1246 0.6512 0.3497; 0.1176 0.6528 0.6018; 0.1194 0.6540 0.8493; 0.0582 0.9214 0.2275; 0.1855 0.9197 0.4585; 0.0461 0.9257 0.7431; 0.2060 0.9366 0.9713; 0.3910 0.1242 0.0991; 0.3748 0.1193 0.3382; 0.3600 0.0699 0.6025; 0.3764 0.0983 0.8503; 0.4432 0.2792 0.5187; 0.2965 0.3110 0.7186; 0.4390 0.3342 0.9294; 0.3621 0.5907 0.0929; 0.3537 0.6173 0.3320; 0.3512 0.6035 0.5934; 0.3695 0.5955 0.8424; 0.2986 0.8276 0.1954; 0.4313 0.8376 0.4748; 0.2867 0.8259 0.7471; 0.4499 0.8226 0.9805; 0.6332 0.1427 0.1037; 0.6175 0.1461 0.3435; 0.6259 0.1350 0.5997; 0.6297 0.1646 0.8575; 0.5008 0.3721 0.2292; 0.7098 0.3997 0.4670; 0.5646 0.4211 0.7165; 0.6735 0.4187 0.9977; 0.6075 0.6481 0.0877; 0.6088 0.6628 0.3367; 0.6452 0.6402 0.5822; 0.6385 0.6327 0.8486; 0.5369 0.9283 0.2199; 0.6786 0.9195 0.4416; 0.5737 0.9466 0.7793; 0.7121 0.9215 0.0142; 0.8764 0.0710 0.3284; 0.8740 0.1208 0.5895; 0.8666 0.1132 0.8538; 0.8190 0.2801 0.2191; 0.9553 0.3312 0.4276; 0.8155 0.3395 0.7804; 0.9527 0.3222 0.0187; 0.8780 0.5834 0.0905; 0.8912 0.6027 0.3444; 0.8794 0.5935 0.5907; 0.8734 0.6148 0.8400; 0.8001 0.8056 0.2285; 0.9402 0.8309 0.4837; 0.7982 0.8417 0.7047; 0.9445 0.7978 0.0068"}}, "notes_on_the_results": {"doubts": ["On the route across the cation planes, in r²SCAN+rVV10, r²SCAN, PBEsol and LDA, an atom ends on another site than its own, as when it fills a vacancy. That hop is part of the route's energies and of the charge that it moves."]}, "run_times": ["tighter r²SCAN+rVV10 relaxations of the phases in our DFT code, 10 runs (94 atoms): 61 to 567 s each on 8 vCPUs (AMD EPYC, Intel Xeon).", "one route's r²SCAN+rVV10 relaxations and elastic bands in our DFT code, with starts and steps from PET-MAD, 3 runs (94 atoms): 378 to 2,702 s each on 8 vCPUs (AMD EPYC, Intel Xeon).", "a search for paths with PET-MAD, and its r²SCAN+rVV10 saddles in our DFT code, 2 runs (94 atoms): 955 to 1,576 s each on 16 vCPUs (AMD EPYC, Intel Xeon).", "r²SCAN+rVV10 single points in our DFT code, with a search for lower electronic states and Bader charges (94 atoms): 1,154 s on 8 vCPUs (AMD EPYC).", "the phases, bands and saddle relaxed again in r²SCAN, in our DFT code, with steps from PET-MAD (94 atoms): 1,227 s on 8 vCPUs (Intel Xeon).", "tighter r²SCAN relaxations of the phases in our DFT code (94 atoms): 212 s on 8 vCPUs (Intel Xeon).", "r²SCAN single points in our DFT code, with a search for lower electronic states (94 atoms): 1,415 s on 8 vCPUs (Intel Xeon).", "the phases, bands and saddle relaxed again in PBEsol, in our DFT code, with steps from PET-MAD (94 atoms): 759 s on 8 vCPUs (Intel Xeon).", "tighter PBEsol relaxations of the phases in our DFT code (94 atoms): 465 s on 8 vCPUs (Intel Xeon).", "PBEsol single points in our DFT code, with a search for lower electronic states (94 atoms): 159 s on 8 vCPUs (Intel Xeon).", "the phases, bands and saddle relaxed again in LDA, in our DFT code, with steps from PET-MAD (94 atoms): 1,313 s on 8 vCPUs (Intel Xeon).", "tighter LDA relaxations of the phases in our DFT code (94 atoms): 187 s on 8 vCPUs (Intel Xeon).", "LDA single points in our DFT code, with a search for lower electronic states (94 atoms): 117 s on 8 vCPUs (AMD EPYC).", "HSE06 single points in our DFT code, with a search for lower electronic states (94 atoms): 1,796 s on 16 vCPUs (Intel Xeon).", "r²SCAN+rVV10 single points in our DFT code, with a search for lower electronic states and Berry phases (94 atoms): 3,785 s on 8 vCPUs (Intel Xeon).", "r²SCAN single points in our DFT code, with a search for lower electronic states and Berry phases (94 atoms): 877 s on 8 vCPUs (AMD EPYC).", "PBEsol single points in our DFT code, with a search for lower electronic states and Berry phases (94 atoms): 383 s on 8 vCPUs (AMD EPYC).", "LDA single points in our DFT code, with a search for lower electronic states and Berry phases (94 atoms): 201 s on 8 vCPUs (AMD EPYC).", "r²SCAN+rVV10 single points in our DFT code, with a search for lower electronic states (94 atoms): 217 s on 8 vCPUs (Intel Xeon)."]}